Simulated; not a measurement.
{"formula": "Mn3AlC", "space_group": "Pm-3m", "property": "shifts of the vibrations at Γ with pressure", "method": {"name": "harmonic modes at Γ, from force constants by displacements in r²SCAN, in cells with 2% less and more volume, with the shape and atoms relaxed, in the same magnetic order", "program": "The DFT code, with our own scripts for the modes and their slopes", "known_error": "In our only test on a metal, Sb, the slope was nearly twice the measured one, while in 14 insulators without moments, half of 62 measured slopes, all under 10 cm⁻¹ per GPa, were met within 0.4."}, "notes": ["A Grüneisen parameter is −d ln ν/d ln V, and a slope is that times the frequency over the bulk modulus, both at zero pressure and 0 K.", "In our tests on 20 non-magnetic metals in r²SCAN, 1.5 times the k-points along each axis changed the highest line's Grüneisen parameter by 3% or less in 18, and by 10 and 14% in the other two.", "The magnetic order lowers the symmetry, and so splits some lines. Their means are given.", "In our tests, two codes' Grüneisen parameters differed by up to 0.15 for lines above 170 cm⁻¹, and mostly by up to 0.4 for those from 90 to 150, and none under 90 was compared.", "The k-points can move a metal's low modes far: in our tests a denser mesh raised one by half in one metal, and made a large imaginary one real in another.", "The remaining notes are on the crystal's structure and ground state.", "A non-collinear magnetic order, of which none was calculated, may be lower.", "r²SCAN can give a metal moments that are too large, or that the real one lacks, and can choose the wrong order."], "caution": "Some of these results are doubtful; see the notes after them.", "structure": {"cell": {"a": 3.958}, "sites": [["Mn", "3c", 0, 0.5, 0.5], ["Al", "1a", 0, 0, 0], ["C", "1b", 0.5, 0.5, 0.5]], "relaxed_in": "r²SCAN", "starting_structure": "a calculated one from the Materials Project"}, "values": {"highest_mode_slope_cm-1_per_GPa": 6.8, "highest_mode_gruneisen_parameter": 1.18, "least_gruneisen_parameter_of_modes_from_50_cm-1": 0.45, "modes": [{"frequency_cm-1": 187, "symmetry": "T2u", "allowed_in": "neither Raman nor infrared", "gruneisen_parameter": 1.28, "slope_cm-1_per_GPa": 2.1, "kinetic_energy_and_motion": "Mn 100%"}, {"frequency_cm-1": 234, "symmetry": "T1u", "allowed_in": "infrared", "gruneisen_parameter": 0.45, "slope_cm-1_per_GPa": 0.9, "kinetic_energy_and_motion": "Mn 83%"}, {"frequency_cm-1": 256, "symmetry": "T1u", "allowed_in": "infrared", "gruneisen_parameter": 1.64, "slope_cm-1_per_GPa": 3.6, "kinetic_energy_and_motion": "Al 80%, Mn 19%"}, {"frequency_cm-1": 660, "symmetry": "T1u", "allowed_in": "infrared", "gruneisen_parameter": 1.18, "slope_cm-1_per_GPa": 6.8, "kinetic_energy_and_motion": "C 83%, Mn 17%; stretches Mn–C"}], "bulk_modulus_GPa": 116}, "ground_state": {"method": "r²SCAN", "program": "dft", "energy_above_hull_meV_per_atom": 0, "magnetic_order": "antiferromagnetic"}, "notes_on_the_results": {"notes": ["If it's really a metal, free electrons largely hide the infrared lines.", "A separate calculation of its harmonic spectrum, by frozen waves, found no imaginary mode at its own wavevectors.", "The remaining notes are on the crystal's structure and ground state.", "In its magnetic order, a distortion strains the crystal by up to 1.8% and shifts atoms by up to 0.03 Å, which is averaged out in the structure that is given."]}, "run_times": {"this_property": ["r²SCAN relaxation in a fixed cell, 5 runs (10 atoms, 810 k-points, spin-polarised): from 16 s (2 steps) to 23 s (4 steps) on 16 vCPUs (AMD EPYC), summing to 97 s.", "r²SCAN finite-difference Γ-point phonons with their ground state, 3 runs (10 atoms, 810 k-points, spin-polarised): 11 to 14 min each on 16 vCPUs (AMD EPYC), summing to 38 min.", "Together these used 10 vCPU-hours."]}}